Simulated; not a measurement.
{"formula": "Na8AmSi6O18", "space_group": "R-3m", "property": "orbital make-up of the electronic states", "method": {"name": "r²SCAN, with Löwdin's projections of the states", "program": "our DFT code", "known_error": "In our tests on 61 crystals, our DFT code and VASP agreed within 0.05 eV on a centre and 1 point on a share nine times in ten, but another choice of orbitals often changes a share by 10 to 60% of itself, and typically moves a centre by 0.1 eV, or by 0.3 for an early metal's d and 0.7 for a metal's p."}, "notes": ["Our DFT code projects the states on free atoms' orbitals, made orthogonal by Löwdin's method, and our own script averages over energy, so counts and shares are approximate.", "A shell's centre is the mean energy of the middle 80% of its filled states, over all its element's atoms, and its marks are the means around their 10% and 90% points. Its count includes its share of the bonds, so a formally empty shell has one too.", "What a shell has below the lowest energy that is counted, as in the 2s bands of N, O and F, is left out, so its count can be short.", "Energies are from the valence-band top, and states are counted down to −12 eV. A shell may have gaps between its marks, so its centre is a mean and needn't be a level. Weight in a distant band can pull a mark far out, and the centre too.", "In reality the 5f states of Am are much changed by spin–orbit coupling and by correlation, which are left out, so their figures are only a rough guide.", "The shares of the highest filled and the lowest empty state are means over any states that are degenerate with them. Those within 0.3 eV can differ, since a flatter band nearby can outweigh that state.", "The rest of the states lies in shells that aren't named, such as most elements' outer s, or in no orbital, as between the atoms. Most metals' empty p shells aren't projected on, so their neighbours' counts and shares take in part of that weight.", "The d shell of Am is wide enough to take in part of the neighbours' states, so its weight in the filled states can be too high.", "The remaining notes are on the crystal's structure and ground state.", "Nearly all the compounds of Am from which the hull is built are copies of like elements' compounds, so a missing competing phase is likelier than usual.", "A partly filled 5f shell has several states in r²SCAN, and a calculation can end in one that is up to 0.1 eV per atom above the lowest, with another gap and another ranking of the magnetic orders. In our tests against measurement, r²SCAN bound trivalent americium too weakly, by about 0.8 eV for each Am atom, and tetravalent by 0.4. So it can make americium divalent where it really isn't.", "r²SCAN puts the filled 5f levels of americium too high and the empty ones too low, so the real gap may be much wider than r²SCAN's, as it was by 1.5 to 2 eV in our tests of three dioxides.", "With spin–orbit coupling a gap in r²SCAN is usually too narrow, so it needn't be nearer the real one than the gap without.", "r²SCAN can choose the wrong magnetic order, or give one to a crystal that really has none."], "caution": "The crystal's structure or ground state is in some doubt; see the notes after the results.", "structure": {"cell": {"a": 10.374, "c": 13.394}, "sites": [["Na", "6c", 0, 0, 0.2509], ["Na", "9d", 0.5, 0, 0.5], ["Na", "9e", 0.5, 0, 0], ["Am", "3a", 0, 0, 0], ["Si", "18h", 0.1513, 0.8487, 0.5661], ["O", "18g", 0.2529, 0, 0.5], ["O", "18h", 0.092, 0.908, 0.1099], ["O", "18h", 0.1158, 0.8842, 0.6742]], "relaxed_in": "r²SCAN", "starting_structure": "a guess, made by putting other elements into another crystal's structure, with its cell estimated from like compounds, by learned potentials and a fit to DFT's volumes"}, "values": {"filled_shells": {"Am 6d": {"electrons_per_atom": 1.4, "centre_eV": -4.04, "lower_mark_eV": -5.7, "upper_mark_eV": -2.5}, "Am 5f": {"electrons_per_atom": 5.8, "centre_eV": -1.36, "lower_mark_eV": -3.3, "upper_mark_eV": -0.2}, "Si 3p": {"electrons_per_atom": 0.9, "centre_eV": -5.03, "lower_mark_eV": -8.2, "upper_mark_eV": -2.2}, "O 2p": {"electrons_per_atom": 5.2, "centre_eV": -3.17, "lower_mark_eV": -6.5, "upper_mark_eV": -1.3}}, "shares_within_0.3_eV_of_the_valence_band_top_percent": {"Am 5f": 60, "O 2p": 35, "Si 3p": 1, "the rest": 4}, "shares_within_0.3_eV_of_the_conduction_band_bottom_percent": {"Am 5f": 76, "O 2p": 18, "Si 3p": 1, "the rest": 5}, "shares_of_the_highest_filled_state_percent": {"Am 5f": 58, "O 2p": 38, "the rest": 4}, "shares_of_the_lowest_empty_state_percent": {"Am 5f": 78, "O 2p": 16, "Si 3p": 1, "the rest": 6}, "other_spins_edge_below_the_valence_band_top_eV": 0.98, "other_spins_edge_above_the_conduction_band_bottom_eV": 1.89, "top_and_bottom_have_opposite_spins": false}, "ground_state": {"method": "r²SCAN", "program": "our DFT code", "energy_above_hull_meV_per_atom": 14, "magnetic_order": "ferromagnetic", "kind_of_order_is_decided_in_this_method": false}, "notes_on_the_results": {"notes": ["The remaining notes are on the crystal's structure and ground state.", "The ground state's moments on americium are the spins alone, without the orbital moments that spin–orbit coupling brings. The real moments on americium, and their order, may be quite different, or they may vanish.", "The magnetic order is undecided, since the lowest states are too close to rank with confidence. The spins lie 7.5 Å or more apart and hardly couple, so they would be paramagnetic at all but the lowest temperatures."]}, "run_times": {"this_property": ["Our DFT code, r²SCAN single point with density of states (33 atoms, 4×4×4 k-mesh, 8×8×8 k-mesh for the density of states, spin-polarised): 97 s on 16 vCPUs (Intel Xeon)."]}}